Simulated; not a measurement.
{"formula": "ZrPtSn", "space_group": "P6_3mc", "property": "relaxed structure and formation energy", "method": {"name": "r²SCAN", "program": "our DFT code", "known_error": "On alloys and other crystals with few anions or none in our tests, it missed measured formation enthalpies by 0.05 eV per atom and volumes by 1.5% on average. Its competing phases and elements may have used any of our builds. Put on one zero, their energies agreed within 0.13 meV per atom in nine of ten, but about one magnetic run in fifty ended in another state."}, "notes": ["A learned potential took the relaxation's first steps, and DFT finished it. No distortion of lower symmetry was looked for, except any that an order of spins or orbitals brings, so the crystal may be unstable against one.", "The values with spin–orbit coupling rest on a further run, with no atom moved. All the others leave it out. In our tests on six compounds, our DFT code and VASP differed by 0.01 eV per atom on average in the coupling's effect on the formation energy.", "The hull is built from a list of measured and predicted phases of these elements, in the same method. Most of those were relaxed by a learned potential and then loosely by DFT, which in a few left the potential's cell as it was.", "In our tests the cohesive energies of 22 transition metals missed by 0.4 eV per atom on average, and a compound carries its elements' errors in proportion.", "The states at the Fermi level are averaged over about 0.1 eV.", "The formation energy is relative to ω-Zr (lower in r²SCAN than its usual form), fcc Pt and grey Sn.", "r²SCAN puts grey tin, the reference for Sn, about 0.1 eV per atom too far below white tin, the metal (against the real difference in Mehl et al., arXiv:2010.07168). So a metal's formation energy can be about 0.1 eV too high for each Sn atom, as our fit to measured intermetallics also finds, with a wide scatter. That changes its energy above the hull only where elemental Sn is a competing phase."], "structure": {"cell": {"a": 4.492, "c": 7.064}, "sites": [["Zr", "2a", 0, 0, 0], ["Pt", "2b", "1/3", "2/3", 0.1416], ["Sn", "2b", "1/3", "2/3", 0.756]], "relaxed_in": "r²SCAN", "before_relaxation": {"source": "a calculated one from the Open Quantum Materials Database", "space_group": "P6_3mc", "cell": {"a": 4.524, "c": 6.949}, "sites": [["Zr", "2a", 0, 0, 0], ["Pt", "2b", "1/3", "2/3", 0.1515], ["Sn", "2b", "1/3", "2/3", 0.7564]]}}, "values": {"formation_energy_eV_per_atom": -0.967, "energy_above_hull_meV_per_atom": 186, "cohesive_energy_eV_per_atom": 5.84, "band_gap_eV": 0.0, "states_at_fermi_level_per_eV_per_atom": 0.14, "unenhanced_sommerfeld_coefficient_mJ_per_K2_per_mol_of_atoms": 0.33, "density_g_per_cm3": 10.9, "volume_Å3_per_atom": 20.57, "magnetic_order": "none", "formation_energy_with_spin_orbit_eV_per_atom": -0.956, "band_gap_with_spin_orbit_eV": 0.0, "states_at_fermi_level_with_spin_orbit_per_eV_per_atom": 0.14, "dimensions_of_bonding": 3, "is_polar": true, "nearest_neighbours_Å": {"Pt–Sn": 2.72, "Zr–Pt": 2.78}, "neighbours": {"Zr": "3 Pt at 2.78 Å, 6 Sn (3 at 3.11 and 3 at 3.16 Å) and 2 Zr at 3.53 Å", "Pt": "4 Sn at 2.72 Å and 3 Zr at 2.78 Å", "Sn": "4 Pt at 2.72 Å and 6 Zr (3 at 3.11 and 3 at 3.16 Å)"}, "lowest_mixture_of_other_formulas": [{"formula": "Zr2Pt2Sn", "space_group": "P4_2/mnm", "share_of_atoms": 0.833, "formation_energy_eV_per_atom": -1.063, "structure_is_by_analogy": true}, {"formula": "Sn", "share_of_atoms": 0.167}], "energy_above_that_mixture_meV_per_atom": -81}, "notes_on_the_results": {"notes": ["The crystal lies 186 meV per atom above another structure of this formula, one from the Materials Project in space group F-43m. That structure has a formation energy of −1.153 eV per atom and 21.7 Å³ per atom, and is listed with 3 atoms in its primitive cell. On its own mesh of k-points, that structure's gap is 1.1 eV in r²SCAN.", "No lower state came from starting with parallel spins.", "It has no gap, as the valence and conduction bands overlap, by at least 0.50 eV.", "With spin–orbit coupling it has no gap, as the valence and conduction bands overlap by at least 0.38 eV. Without it there is none, as they overlap by at least 0.50 eV. The two overlaps come from different k-points, so a change in them needn't all be the coupling's."]}, "run_times": {"relaxation_and_ground_state": ["The learned potential PET-MAD, first guess at the structure, which DFT may not use (6 atoms): 13 s on 4 vCPUs (AMD EPYC).", "Our DFT code, r²SCAN single point, 5 runs (6 atoms): from 7 s (320 k-points, light settings) to 16 s (320 k-points, spin-polarised, light settings) on 4 vCPUs, summing to 58 s.", "Our DFT code, r²SCAN relaxation (6 atoms, 486 k-points, 5 steps): 29 s on 4 vCPUs (Intel Xeon).", "Our DFT code, r²SCAN single point with band energies, 2 runs (6 atoms, 486 k-points): 13 s (bands at 16 k-points) and 22 s (bands at 174 k-points) on 4 vCPUs.", "Our DFT code, r²SCAN single point with band energies (6 atoms, 486 k-points, bands at 473 k-points): 16 s on 16 vCPUs (Intel Xeon).", "Our DFT code, r²SCAN single point with density of states (6 atoms, 196 k-points, 1,568-point k-mesh for the density of states): 24 s on 4 vCPUs (Intel Xeon).", "Our DFT code, r²SCAN+SOC single point with density of states (6 atoms, 196 k-points, 1,568-point k-mesh for the density of states): 19 s on 16 vCPUs (Intel Xeon).", "Our DFT code, r²SCAN+SOC single point with band energies (6 atoms, 196 k-points, bands at 11 k-points): 19 s on 4 vCPUs (Intel Xeon).", "Together these used 21 vCPU-minutes."]}}